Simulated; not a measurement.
{"formula": "CaAgGa3", "space_group": "Cmcm", "property": "electric field gradients and quadrupole couplings", "method": {"name": "r²SCAN", "program": "dft", "known_error": "In our tests on 74 crystals, 83 quadrupole couplings of various elements lay typically 10% from the measured ones, and within 25% four times in five, though small ones can be far off."}, "notes": ["The gradients are for atoms at rest. Vzz is the tensor's principal value of largest size. A coupling is the size of eQVzz/h, for the isotope's tabulated quadrupole moment Q (Stone, IAEA, INDC(NDS)-0833, 2021). A site's number counts its element's sites in the structure's order."], "caution": "Some of these results are doubtful; see the notes after them.", "structure": {"cell": {"a": 6.015, "b": 11.307, "c": 5.896}, "sites": [["Ca", "4c", 0, 0.2503, 0.25], ["Ag", "4c", 0, 0.6351, 0.25], ["Ga", "4c", 0, 0.8592, 0.25], ["Ga", "8e", 0.2395, 0, 0]], "relaxed_in": "r²SCAN", "starting_structure": "a calculated one from the Alexandria database"}, "values": {"sites": {"Ca": {"Vzz_1e21_V_per_m2": 1.46, "asymmetry": 0.09, "isotope": "43Ca", "quadrupole_coupling_size_MHz": 1.44, "highest_NQR_line_MHz": 0.309}, "Ag": {"Vzz_1e21_V_per_m2": -5.06, "asymmetry": 0.95}, "Ga1": {"Vzz_1e21_V_per_m2": -3.54, "asymmetry": 0.42, "Vzz_axis": "along b (towards a neighbouring Ag)", "isotope": "69Ga", "quadrupole_coupling_size_MHz": 14.6, "highest_NQR_line_MHz": 7.53}, "Ga2": {"Vzz_1e21_V_per_m2": -4.08, "asymmetry": 0.01, "Vzz_axis": "along b", "isotope": "69Ga", "quadrupole_coupling_size_MHz": 16.9, "highest_NQR_line_MHz": 8.43}}}, "ground_state": {"method": "r²SCAN", "program": "dft", "energy_above_hull_meV_per_atom": 26, "magnetic_order": "none"}, "notes_on_the_results": {"notes": ["By Löwdin's projections, Ga1's p orbital along the axis of Vzz holds 0.89 electrons, and the two across it 0.78 each on average; Ga2's p orbital along the axis of Vzz holds 0.85 electrons, and the two across it 0.69 each on average. These counts move charge from anions to cations, so they compare only between sites with like neighbours, and to about 0.03 electron. In our tests an imbalance of under 0.2 electron followed the gradient poorly.", "At Ca and Ag, a coarser mesh of k-points may change the gradient by up to a quarter, or by 0.04 × 10²¹ V/m² where it is small.", "Where the asymmetry is near 1, Vzz's sign and axis say little.", "The remaining notes are on the crystal's structure and ground state.", "Another structure of this formula, one built by analogy with a form of EuAgGa₃, in space group I-4m2, lies 22 meV per atom below the crystal."]}, "run_times": {"this_property": ["r²SCAN single point with electric field gradients, 2 runs (10 atoms): 18 s (972 k-points) and 24 s (2,000 k-points) on 16 vCPUs (AMD EPYC).", "r²SCAN single point (10 atoms, 432 k-points): 36 s on 4 vCPUs (AMD EPYC).", "Together these used 14 vCPU-minutes."]}}